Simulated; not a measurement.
{"formula": "KHgSb", "space_group": "P6_3/mmc", "property": "relaxed structure and formation energy", "method": {"name": "r²SCAN+rVV10", "program": "our DFT code", "known_error": "On compounds with a large volume per atom in our tests, it missed measured formation enthalpies by 0.06 eV per atom and volumes by 1.7% on average. Its competing phases and elements may have used one too. Put on one zero, their energies agreed within 0.13 meV per atom in nine of ten, but about one magnetic run in fifty ended in another state."}, "notes": ["A learned potential took the relaxation's first steps, and DFT finished it. No distortion of lower symmetry was looked for, except any that an order of spins or orbitals brings, so the crystal may be unstable against one.", "The values with spin–orbit coupling rest on a further run, with no atom moved. All the others leave it out. In our tests on six compounds, our DFT code and VASP differed by 0.01 eV per atom on average in the coupling's effect on the formation energy.", "The hull is built from a list of measured and predicted phases of these elements, in the same method. Most of those were relaxed by a learned potential and then loosely by DFT, which in a few left the potential's cell as it was.", "The formation energy is relative to bcc K, solid Hg and rhombohedral Sb.", "Its two gaps alone don't show whether spin–orbit coupling has inverted the bands."], "caution": "Some of these results are doubtful; see the notes after them.", "values": {"formation_energy_eV_per_atom": -0.447, "energy_above_hull_meV_per_atom": 0, "cohesive_energy_eV_per_atom": 1.93, "band_gap_eV": 0.0, "states_at_fermi_level_per_eV_per_atom": 0.03, "unenhanced_sommerfeld_coefficient_mJ_per_K2_per_mol_of_atoms": 0.07, "density_g_per_cm3": 5.99, "volume_Å3_per_atom": 33.37, "magnetic_order": "none", "formation_energy_with_spin_orbit_eV_per_atom": -0.474, "band_gap_with_spin_orbit_eV": 0.17, "dimensions_of_bonding": 3, "is_polar": false, "nearest_neighbours_Å": {"Hg–Sb": 2.78, "K–Hg": 3.73}, "neighbours": {"K": "6 Hg at 3.73 Å and 6 Sb at 3.73 Å", "Hg": "3 Sb at 2.78 Å and 6 K at 3.73 Å", "Sb": "3 Hg at 2.78 Å and 6 K at 3.73 Å"}, "lowest_mixture_of_other_formulas": [{"formula": "K3Hg4Sb2", "space_group": "C2/m", "share_of_atoms": 0.75, "formation_energy_eV_per_atom": -0.395, "structure_is_from": "Alexandria"}, {"formula": "KSb2", "space_group": "C2/m", "share_of_atoms": 0.25, "formation_energy_eV_per_atom": -0.389, "structure_is_from": "the Materials Project"}], "energy_above_that_mixture_meV_per_atom": -53}, "structure": {"cell": {"a": 4.823, "c": 9.941}, "sites": [["K", "2a", 0, 0, 0], ["Hg", "2c", "1/3", "2/3", 0.25], ["Sb", "2d", "1/3", "2/3", 0.75]], "relaxed_in": "r²SCAN+rVV10", "before_relaxation": {"source": "a calculated one from the Materials Project", "space_group": "P6_3/mmc", "cell": {"a": 4.844, "c": 10.268}, "sites": [["K", "2a", 0, 0, 0], ["Hg", "2c", "1/3", "2/3", 0.25], ["Sb", "2d", "1/3", "2/3", 0.75]]}}, "measured": ["The measured band gap is about 0.2 eV, an indirect gap, at 10 K, by angle-resolved photoemission, on a single crystal, taken here to be of the form with space group P6_3/mmc (Liang et al., Physical Review B, 2017).", "Another published value of the band gap is 0.46 eV, with potassium dosed on the surface, at 30 K, by angle-resolved photoemission, on a single crystal, taken here to be of the form with space group P6_3/mmc (Ma et al., Science Advances, 2017).", "The measured topological class is that of a topological crystalline insulator, at 10 K, by angle-resolved photoemission, on a single crystal (Liang et al., Physical Review B, 2017).", "The measured electron mass is 0.05 mₑ, in the basal plane, from 0.3 to 104 K, by Shubnikov–de Haas oscillations, on a single crystal (Liang et al., arXiv:1812.11912, 2018).", "A measured gap includes the effects of vibrations and of spin–orbit coupling, which usually narrow it, and an optical one is lower again by the exciton's binding. Where the gap is indirect, a value that isn't said to be direct or indirect may be the lowest direct gap."], "notes_on_the_results": {"notes": ["The states at the Fermi level are averaged over about 0.1 eV. Its bands overlap so little that this average may be what gives it most of them, so they and the Sommerfeld coefficient are only rough.", "Learned potentials relaxed some other structures of this formula and put them higher, and DFT didn't calculate them. The nearest is in space group P4/nmm, and is estimated to lie about 75 meV per atom higher.", "The relaxed crystal is itself among the listed phases, one from the Materials Project, and the Materials Project or the COD lists a sample in its space group.", "No lower state came from starting with parallel spins.", "It has no gap, as the valence and conduction bands overlap, by at least 0.08 eV.", "Its bands, in r²SCAN+rVV10, touch or overlap only slightly, and that functional can close a real gap."]}, "run_times": {"relaxation_and_ground_state": ["Our DFT code, r²SCAN+rVV10 single point, 6 runs (6 atoms): from 8 s (256 k-points, light settings) to 11 s (500 k-points) on 4 vCPUs (AMD EPYC), summing to 57 s.", "Our DFT code, r²SCAN+rVV10 relaxation (6 atoms, 108 k-points, 5 steps): 12 s on 4 vCPUs (AMD EPYC).", "Our DFT code, r²SCAN+rVV10 single point with band energies, 2 runs (6 atoms, 256 k-points): 8 s (bands at 309 k-points) and 9 s (bands at 115 k-points) on 16 vCPUs (AMD EPYC).", "Our DFT code, r²SCAN+rVV10 single point with band energies, 2 runs (6 atoms, 256 k-points, bands at 20 k-points): 12 s each on 4 vCPUs (AMD EPYC).", "Our DFT code, r²SCAN+rVV10 single point with density of states (6 atoms, 108 k-points, 864-point k-mesh for the density of states): 11 s on 4 vCPUs (AMD EPYC).", "Our DFT code, r²SCAN+rVV10+SOC single point with density of states (6 atoms, 108 k-points, 864-point k-mesh for the density of states): 31 s on 16 vCPUs (AMD EPYC).", "Our DFT code, r²SCAN+rVV10+SOC single point with band energies, 2 runs (6 atoms, 108 k-points): 8 s (with a search for the band edges over many further k-points) and 9 s (bands at 9 k-points) on 16 vCPUs (AMD EPYC).", "Together these used 24 vCPU-minutes."]}}